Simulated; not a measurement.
{"fragment": "SiF2CH3", "formula": "SiCH3F2", "face": "tetragonal WSi₂(112)", "about": "Part of a network of reactions for the thermal atomic layer deposition of WSi2 on itself. The slab was cut from the crystal at rev-vdW-DF2's lattice (a = 3.226, c = 7.858 Å), and is 8.4 Å thick, with its lowest 57% of atoms held and Si outermost. In rev-vdW-DF2 it had the lowest surface energy of 19 endings of 9 low-index faces that aren't polar, each in its smallest cell, at chemical potentials midway between those of the film's equilibria with its two neighbouring solids. In rev-vdW-DF2's tests of this slab with Cl, CO and an adatom, a finer k-mesh than the energies' moved an energy of adsorption by up to 0.005 eV (0.3%), a wider cell (where the site was the same) by 0.04 eV (2.4%), and more held layers by 0.09 eV (5.5%), where the percentages are of those energies' mean size. Its outer atoms shift off their symmetric places, in patterns that lie within 0.02 eV a cell of one another. The film is taken to be this form of the crystal, though it may grow in another, or be amorphous.", "method": "Plane-wave PAW DFT. rev-vdW-DF2 made the structures and vibrations, from starts that learned potentials proposed, and r²SCAN+rVV10, optB88-vdW and RPBE are single points on those structures. optB88-vdW is close kin to rev-vdW-DF2, so their agreement shows little, and RPBE has no dispersion, so it binds large fragments too weakly. A star marks what is adsorbed. Each fragment is alone in its cell on a clean face, where a film that grows is crowded and rough. Energies are electronic, with no zero-point energy unless they say so. The slab is W24Si60, with its lowest 48 atoms held, in a cell of 1.24 nm² by 25 Å, with a dipole correction. Its k-mesh is 2×2 shifted for structures and 3×3 for energies, which are extrapolated from a Gaussian smearing of 0.2 eV. Each energy had a search for lower electronic states. rev-vdW-DF2's also tested for a magnet, and the other methods have spin only where it found one. Free molecules and solids were relaxed in rev-vdW-DF2 too, in cells and meshes of their own, and each method has one cutoff for them and the slab. Atoms count as bonded within 1.22 times the sum of their covalent radii plus 0.1 Å, and hollows of different stacking aren't told apart. Wavenumbers are with the slab held still, so by the reduced mass the stretch of a bond to one of its atoms is too low, by up to about half where that atom is much the lighter.", "search": "The learned potential PET-MAD relaxed 112 starts, which were made by docking it at random sites. It then tried 64 changes to the lowest. Another learned potential relaxed 144 more starts. DFT relaxed 5 of the proposed structures.", "known_errors": ["Against 9 binding energies of H, O and small molecules on Ru, Rh and Ir, derived from measurements, the mean absolute error was 0.33 eV (29% of the mean size) in rev-vdW-DF2, 0.49 (43%) in r²SCAN+rVV10, 0.33 (29%) in optB88-vdW and 0.29 (25%) in RPBE. In rev-vdW-DF2, all of them were too strong. RPBE's error is mostly that of NH₃ and two alkanes, which it binds too weakly or not at all. In rev-vdW-DF2, 7 differences between them of over 0.2 eV (0.61 on average) were 25% off, and 100% had the right sign. So rev-vdW-DF2 missed our pass mark (0.2 eV and 25%, with differences under 50% off and 85% right in sign). Trends between faces are barely tested. No measured case had a halogen, a precursor or a large ligand, or was on Mo or a compound.", "A random 75 early fragments were searched again, about three times as hard and from another seed. In rev-vdW-DF2 that found a state over 0.1 eV lower (3% of a mean formation energy) in 6 of them, by at most 0.8 eV. The larger ones among them had had about 50 to 65 starts on PET-MAD, where later ones have 112."], "first_starts_that_became_something_else_on_PET-MAD": {"SiFCH3* + F*": 23, "CH3* + SiF2*": 2}, "formation_energy_eV": {"reaction": "CH4(g) + SiH4(g) + 2 HF(g) → SiF2CH3* + 3.5 H2(g)", "rev-vdW-DF2": -3.23, "r²SCAN+rVV10": -3.45, "optB88-vdW": -3.39, "RPBE": -2.5, "range": "0.95 eV, 30% of their mean size (0.22 eV without RPBE)", "signs": "agree"}, "in_rev-vdW-DF2": {"bonded": "Si to 1 Si", "bonds_to_the_slab_Å": {"Si5–Si(s)": [2.35]}, "own_bonds_Å": {"C1–H2": 1.1, "C1–H3": 1.1, "C1–H4": 1.1, "C1–Si5": 1.86, "Si5–F6": 1.61, "Si5–F7": 1.61}, "bader_charge_e": -0.04, "bader_charges_e": {"C1": -0.74, "H2": 0.03, "H3": 0.04, "H4": 0.03, "Si5": 2.33, "F6": -0.86, "F7": -0.86}, "work_function_eV": {"clean": 4.63, "with_it": 4.74}, "largest_move_of_a_slab_atom_Å": 0.1, "wavenumbers_cm-1": "17 25 30 130 142 153 154 223 298 372 677 748 766 821 872 1239 1395 1400 2947 3023 3030", "structure_Å": "C1 0.00 0.00 3.27; H2 -1.04 -0.20 2.97; H3 0.04 0.12 4.37; H4 0.61 -0.87 2.99; Si5 0.63 1.54 2.45; F6 2.14 1.82 2.96; F7 -0.24 2.80 2.95; Si(s) 0.68 1.56 0.10"}, "run_times": ["a search for a fragment's poses with the learned potential PET-MAD (91 atoms): 740 s on 16 vCPUs (AMD EPYC).", "relaxations with a learned potential, and not DFT (91 atoms): 30 s on one shared H100.", "rev-vdW-DF2 relaxation of a slab, 6 runs (84 to 91 atoms): 26 to 315 s each on 16 vCPUs (AMD EPYC, Intel Xeon).", "rev-vdW-DF2 single point on a slab, with a search for lower electronic states, 3 runs (84 to 91 atoms): 16 to 305 s each on 16 vCPUs (AMD EPYC).", "r²SCAN+rVV10 single point on a slab, with a search for lower electronic states, 2 runs (84 to 91 atoms): 82 to 157 s each on 16 vCPUs (AMD EPYC).", "optB88-vdW single point on a slab, with a search for lower electronic states, 2 runs (84 to 91 atoms): 29 to 48 s each on 16 vCPUs (AMD EPYC).", "RPBE single point on a slab, with a search for lower electronic states, 2 runs (84 to 91 atoms): 19 to 47 s each on 16 vCPUs (AMD EPYC).", "rev-vdW-DF2 force constants of an adsorbate by finite differences in the DFT code, 2 runs (91 atoms): 268 to 439 s each on 16 vCPUs (AMD EPYC)."]}